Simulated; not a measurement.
{"formula": "Ba2HgBi2", "space_group": "Cmc2_1", "property": "relaxed structure and formation energy", "method": {"name": "r²SCAN+rVV10", "program": "our DFT code"}, "notes": ["A learned potential took the relaxation's first steps, and DFT finished it. No distortion of lower symmetry was looked for, except any that an order of spins or orbitals brings, so the crystal may be unstable against one.", "The values with spin–orbit coupling rest on a further run, with no atom moved. All the others leave it out. In our tests on six compounds, our DFT code and VASP differed by 0.01 eV per atom on average in the coupling's effect on the formation energy.", "The hull is built from a list of measured and predicted phases of these elements, in the same method. Most of those were relaxed by a learned potential and then loosely by DFT, which in a few left the potential's cell as it was.", "Without spin–orbit coupling, which lowers free atoms of Tl, Pb, Bi and Po, the cohesive energy is too high.", "A label such as Ba1 counts that element's sites, in the structure's order.", "The formation energy is relative to bcc Ba, solid Hg and rhombohedral Bi."], "caution": "Some of these results are doubtful; see the notes after them.", "values": {"formation_energy_eV_per_atom": -0.911, "energy_above_hull_meV_per_atom": 23, "cohesive_energy_eV_per_atom": 2.97, "band_gap_eV": 0.0, "states_at_fermi_level_per_eV_per_atom": 0.006, "unenhanced_sommerfeld_coefficient_mJ_per_K2_per_mol_of_atoms": 0.013, "density_g_per_cm3": 7.6, "volume_Å3_per_atom": 39.05, "magnetic_order": "none", "formation_energy_with_spin_orbit_eV_per_atom": -0.924, "band_gap_with_spin_orbit_eV": 0.0, "states_at_fermi_level_with_spin_orbit_per_eV_per_atom": 0.02, "dimensions_of_bonding": 3, "is_polar": true, "nearest_neighbours_Å": {"Hg–Bi": 3.0, "Ba–Bi": 3.44}, "neighbours": {"Ba1": "5 Bi (1 at 3.44, 2 at 3.55 and 2 at 3.57 Å), 4 Hg (2 at 3.54 and 2 at 3.98 Å) and 3 Ba (2 at 4.28 and 1 at 4.39 Å) [1 more Bi at 4.13 Å]", "Ba2": "5 Bi (2 at 3.47, 1 at 3.53 and 2 at 3.61 Å), 3 Hg (1 at 4.03 and 2 at 4.33 Å) and 1 Ba at 4.39 Å", "Hg": "4 Bi (2 at 3.00, 1 at 3.14 and 1 at 3.15 Å) and 5 Ba (2 at 3.54, 2 at 3.98 and 1 at 4.03 Å)", "Bi1": "2 Hg at 3.00 Å (114° apart) and 4 Ba (1 at 3.44, 2 at 3.47 and 1 at 3.53 Å) [1 more Ba at 4.13 Å]", "Bi2": "2 Hg at 3.14 and 3.15 Å (116° apart) and 6 Ba (2 at 3.55, 2 at 3.57 and 2 at 3.61 Å)"}, "lowest_mixture_of_other_formulas": [{"formula": "BaHgBi", "space_group": "Imm2", "share_of_atoms": 0.6, "formation_energy_eV_per_atom": -0.794, "structure_is_by_analogy": true}, {"formula": "Ba11Bi10", "space_group": "Immm", "share_of_atoms": 0.323, "formation_energy_eV_per_atom": -1.142, "structure_is_by_analogy": true}, {"formula": "Ba2Bi3", "space_group": "Immm", "share_of_atoms": 0.077, "formation_energy_eV_per_atom": -0.952, "structure_is_from": "the Materials Project"}], "energy_above_that_mixture_meV_per_atom": 8}, "structure": {"cell": {"a": 5.027, "b": 18.571, "c": 8.366}, "sites": [["Ba", "4a", 0, 0.0246, 0], ["Ba", "4a", 0, 0.208, 0.3311], ["Hg", "4a", 0, 0.4109, 0.1597], ["Bi", "4a", 0, 0.1691, 0.7435], ["Bi", "4a", 0, 0.4299, 0.7858]], "relaxed_in": "r²SCAN+rVV10", "before_relaxation": {"source": "a calculated one from the Open Quantum Materials Database", "space_group": "Cmc2_1", "cell": {"a": 5.064, "b": 18.76, "c": 8.575}, "sites": [["Ba", "4a", 0, 0.0273, 0], ["Ba", "4a", 0, 0.2065, 0.3374], ["Hg", "4a", 0, 0.4097, 0.1559], ["Bi", "4a", 0, 0.1709, 0.7421], ["Bi", "4a", 0, 0.431, 0.7876]]}}, "notes_on_the_results": {"notes": ["The states at the Fermi level are averaged over about 0.1 eV. The mesh of k-points doesn't resolve so few, so they and the Sommerfeld coefficient are only rough.", "The crystal lies 23 meV per atom above another structure of this formula, one from Alexandria in space group Pbcm. That structure has a formation energy of −0.933 eV per atom and 39.2 Å³ per atom, and is listed with 20 atoms in its primitive cell. On its own mesh of k-points, that structure's gap is 0.1 eV in r²SCAN+rVV10 (a full calculation, which looks between those k-points, may find it up to 1 eV narrower, or closed).", "No moments survive from a start with parallel spins.", "Any gap is under 0.05 eV, as the valence and conduction bands touch or nearly do. They are at most 0.01 eV apart.", "With spin–orbit coupling it has no gap, as the valence and conduction bands touch. Without it there is none, as they touch.", "Its bands, in r²SCAN+rVV10, touch or overlap only slightly, and that functional can close a real gap."], "on_the_method": {"known_error": "On compounds with a large volume per atom in our tests, it missed measured formation enthalpies by 0.06 eV per atom and volumes by 1.7% on average. Its competing phases and elements may have used any of our builds. Put on one zero, their energies agreed within 0.13 meV per atom in nine of ten, but about one magnetic run in fifty ended in another state."}}, "run_times": {"relaxation_and_ground_state": ["The learned potential PET-MAD, first guess at the structure, which DFT may not use (10 atoms): 12 s on 4 vCPUs (AMD EPYC).", "Our DFT code, r²SCAN+rVV10 single point, 2 runs (10 atoms): 29 s (24 k-points, spin-polarised) and 32 s (120 k-points, light settings) on 4 vCPUs (Intel Xeon).", "Our DFT code, r²SCAN+rVV10 single point (10 atoms, 120 k-points, spin-polarised, light settings): 21 s on 16 vCPUs (Intel Xeon).", "Our DFT code, r²SCAN+rVV10 relaxation, 2 runs (10 atoms): 19 s (240 k-points, 2 steps) and 22 s (135 k-points, 7 steps) on 16 vCPUs (Intel Xeon).", "Our DFT code, r²SCAN+rVV10 single point with band energies, 3 runs (10 atoms, 144 k-points): from 34 s (bands at 142 k-points) to 71 s (bands at 333 k-points) on 16 vCPUs (Intel Xeon), summing to 2.5 min.", "Our DFT code, r²SCAN+rVV10 single point with band energies (10 atoms, 144 k-points, bands at 4 k-points): 44 s on 4 vCPUs (Intel Xeon).", "Our DFT code, r²SCAN+rVV10 single point with density of states (10 atoms, 48 k-points, 384-point k-mesh for the density of states): 12 s on 16 vCPUs (AMD EPYC).", "Our DFT code, r²SCAN+rVV10+SOC single point with density of states (10 atoms, 48 k-points, 384-point k-mesh for the density of states): 8.0 min on 16 vCPUs (Intel Xeon).", "Our DFT code, r²SCAN+rVV10+SOC single point with band energies (10 atoms, 48 k-points, bands at 11 k-points): 32 s on 16 vCPUs (Intel Xeon).", "Together these used 3.4 vCPU-hours."]}}